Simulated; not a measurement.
{"formula": "Rb4SrNp3O12", "space_group": "Im-3m", "property": "Bader charges", "method": {"name": "r²SCAN+U (U = 1 eV on Np), with Bader's analysis of the density", "program": "our DFT code", "known_error": "In our tests on over 100 crystals, our DFT code's and VASP's mean charges of an element differed by 0.01 e in the median, and by about 0.3 e at most, in perchlorates, where our DFT code's match a calculation with all the electrons."}, "notes": ["Sites are numbered by element in the order of the structure's list, and are given only where an element's atoms differ by 0.05 e or more.", "A Bader charge is not an oxidation state: in a salt it's usually smaller, and in an alloy it also counts how the atoms share the space.", "Our own script averages the atoms' charges, and gives any maximum of the density on a bond between two like atoms of a non-metal or metalloid to those atoms.", "The values leave out spin–orbit coupling.", "The remaining notes are on the crystal's structure and ground state.", "The ground state's moments on neptunium are the spins alone, without the orbital moments that spin–orbit coupling brings. The real moments on neptunium, and their order, may be quite different, or they may vanish.", "With spin–orbit coupling a gap in r²SCAN+U is usually too narrow, so it needn't be nearer the real one than the gap without.", "r²SCAN+U can choose the wrong magnetic order, or give one to a crystal that really has none."], "caution": "The crystal's structure or ground state is in some doubt; see the notes after the results.", "values": {"mean_charges_e": {"Rb": 0.85, "Sr": 1.65, "Np": 2.83, "O": -1.13}, "charges_of_unlike_sites_e": {"O1": -1.16, "O2": -1.1}, "mean_basin_volumes_Å3": {"Rb": 23.0, "Sr": 16.4, "Np": 14.1, "O": 15.0}}, "structure": {"cell": {"a": 8.713}, "sites": [["Rb", "8c", 0.25, 0.25, 0.25], ["Sr", "2a", 0, 0, 0], ["Np", "6b", 0, 0.5, 0.5], ["O", "12d", 0.25, 0, 0.5], ["O", "12e", 0.2812, 0, 0]], "relaxed_in": "r²SCAN+U (U = 1 eV on Np)", "starting_structure": "a calculated one from the Alexandria database"}, "ground_state": {"method": "r²SCAN+U", "program": "our DFT code", "energy_above_hull_meV_per_atom": 0, "magnetic_order": "antiferromagnetic"}, "notes_on_the_results": {"notes": ["The remaining notes are on the crystal's structure and ground state.", "The ground state's band edges weren't searched for again with spin–orbit coupling, so its gap with that may be too wide."]}, "run_times": {"this_property": ["Our DFT code, r²SCAN+U single point with Bader charges (40 atoms, 54 k-points, spin-polarised): 44 s on 16 vCPUs (Intel Xeon)."]}}